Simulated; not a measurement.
{"formula": "C18H16F4N2", "space_group": "P-1", "property": "refractive index and optical absorption", "method": {"name": "r²SCAN+rVV10 by independent particles, moved to HSE06's gap, without excitons, local fields, phonons or spin–orbit coupling", "program": "dft", "known_error": "In our tests on three crystals of molecules or rare-gas atoms the refractive index was 6 to 9% too high, partly because their relaxed cells are denser than the measured ones."}, "notes": ["Local fields, which are strong in a molecule or a molecular ion, would lower the index most along its bonds, and can halve the birefringence.", "The onsets rest on HSE06's gap, which is too narrow in such crystals, and leave out excitons, which lower a real edge and so take back much of that error, or reverse it. In our two tests, that gap lay 0.3 and 0.4 eV above the measured edge of absorption.", "Coordinates of k are in the reciprocal axes of the conventional cell.", "The remaining notes are on the crystal's structure and ground state.", "In a crystal of molecules, the gap in r²SCAN+rVV10 was typically 35 to 45% narrower than by G₀W₀ in our tests."], "structure": {"cell": {"a": 6.184, "b": 8.67, "c": 14.635, "alpha": 105.69, "beta": 93.15, "gamma": 91.42}, "sites": [["C", "2i", 0.0147, 0.0129, 0.4513], ["C", "2i", 0.0257, 0.8561, 0.3734], ["C", "2i", 0.0286, 0.5562, 0.0491], ["C", "2i", 0.1554, 0.4322, 0.8844], ["C", "2i", 0.1856, 0.3666, 0.6239], ["C", "2i", 0.2576, 0.9877, 0.0994], ["C", "2i", 0.2626, 0.4171, 0.2942], ["C", "2i", 0.2762, 0.298, 0.3415], ["C", "2i", 0.3379, 0.8913, 0.8196], ["C", "2i", 0.3495, 0.1242, 0.0841], ["C", "2i", 0.3719, 0.6007, 0.5937], ["C", "2i", 0.3725, 0.6578, 0.894], ["C", "2i", 0.3757, 0.4756, 0.6373], ["C", "2i", 0.3745, 0.9113, 0.157], ["C", "2i", 0.4219, 0.0288, 0.8019], ["C", "2i", 0.4348, 0.5268, 0.3062], ["C", "2i", 0.4468, 0.808, 0.8767], ["C", "2i", 0.4604, 0.2877, 0.3979], ["H", "2i", 0.0405, 0.4091, 0.5938], ["H", "2i", 0.0676, 0.676, 0.0425], ["H", "2i", 0.065, 0.8841, 0.3073], ["H", "2i", 0.1179, 0.9178, 0.5677], ["H", "2i", 0.1117, 0.3407, 0.8177], ["H", "2i", 0.1572, 0.7851, 0.3926], ["H", "2i", 0.0985, 0.9437, 0.0667], ["H", "2i", 0.122, 0.4225, 0.2473], ["H", "2i", 0.1732, 0.5158, 0.0812], ["H", "2i", 0.1647, 0.0837, 0.4539], ["H", "2i", 0.1424, 0.2117, 0.3331], ["H", "2i", 0.3026, 0.3937, 0.9166], ["H", "2i", 0.3069, 0.8038, 0.1702], ["H", "2i", 0.3325, 0.0866, 0.7553], ["H", "2i", 0.489, 0.609, 0.9371], ["H", "2i", 0.4765, 0.1955, 0.4348], ["N", "2i", 0.1815, 0.2328, 0.6444], ["N", "2i", 0.1933, 0.5825, 0.8613], ["F", "2i", 0.1423, 0.834, 0.7785], ["F", "2i", 0.1933, 0.6117, 0.5392], ["F", "2i", 0.2356, 0.1973, 0.0277], ["F", "2i", 0.422, 0.6386, 0.2582]], "relaxed_in": "r²SCAN+rVV10", "starting_structure": "a measured one from the Crystallography Open Database"}, "values": {"refractive_index_at_long_wavelengths": 1.74, "electronic_permittivity": 3.04, "refractive_index_at_589_nm": 1.8, "refractive_index_at_589_nm_by_polarisation": {"at 46° from c": 1.5, "at 48° from c": 1.82, "at 36° from b": 2.03}, "birefringence_at_long_wavelengths": 0.459, "birefringence_at_589_nm": 0.533, "abbe_number": 19, "onset_of_direct_absorption_at_1_per_μm_eV": 4.18, "onset_above_band_gap_eV": 0.01, "onset_of_direct_absorption_at_10_per_μm_eV": 4.4, "direct_absorption_at_589_nm_per_μm": 0, "efficiency_of_an_ideal_solar_cell_0.5_μm_thick_by_direct_absorption_percent": 0.0}, "ground_state": {"method": "r²SCAN+rVV10", "program": "dft", "energy_above_hull_meV_per_atom": 304, "magnetic_order": "none"}, "notes_on_the_results": {"notes": ["Every transition is moved up by 0.86 eV, which makes the least direct gap 4.18 eV, as in HSE06. That is also its band gap.", "The transition across r²SCAN+rVV10's least direct gap, at the zone-boundary point k = (0, 0.5, −0.5), is weak: its Kane energy 2|p|²/m is 0.30 eV, as a mean over polarisations. The first transition at that point whose mean Kane energy is 1 eV or more lies 0.43 eV higher.", "Some polarisation reaches 1 per μm at 4.18 eV, and at 4.35 eV all of them do, a spread of 0.17 eV. The first polarisation lies at 50° from a and the last at 48° from a, 85° apart.", "Up to 11 eV, the mean ε₂, smoothed by 0.1 eV, has peaks of 5.8 at 4.8 eV and 2.8 at 6.2 eV.", "The remaining notes are on the crystal's structure and ground state.", "Its volume ends 6% smaller than in the measured structure from which it began. The calculation leaves out thermal and zero-point expansion."]}, "run_times": {"this_property": ["HSE06 single point with band energies (80 atoms, 8 k-points, bands at 4 k-points): 36 s on 32 vCPUs (Intel Xeon).", "r²SCAN+rVV10 single point with independent-particle optics (80 atoms, 24 k-points, 12-point k-mesh for the optics, 313 bands, k·p interpolation between the k-points): 76 s on 16 vCPUs (Intel Xeon).", "r²SCAN+rVV10 single point with independent-particle optics (80 atoms, 24 k-points, 1 k-point for the optics, 110 empty bands): 41 s on 16 vCPUs (Intel Xeon).", "Together these used 50 vCPU-minutes."]}}